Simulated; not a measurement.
{"formula": "Zr5Nb2", "space_group": "I4/mmm", "property": "optical response and colour of a metal", "method": {"name": "r²SCAN", "program": "dft", "known_error": "In our tests on 21 metals, its reflectance near 633 nm missed the measured one by 4 percentage points in the median, but by 19 to 28 in copper, TiN and AuAl₂, and in an earlier test by 38 in VN."}, "notes": ["The spectrum is that of independent particles, without local fields or spin–orbit coupling. The free electrons' damping isn't calculated, but taken as 0.1 eV. The transitions between bands are smeared by 0.1 eV, and their lifetimes, which would smooth peaks and dips, are left out.", "A reflectance is a flat surface's at normal incidence, and the colour is that of its mirror reflection in daylight. They and ε are means over polarisations. The film is free-standing and has that mean ε, and the sunlight is AM1.5G. The sphere is far smaller than the wavelength, and a value for a range is a mean over photon energy.", "The lowest plasmon is taken as the first energy at which ε₁ rises through zero with an ε₂ under 2, or under 5 if that zero is sharp. The strongest peak of energy loss can lie far higher. Over 8 eV ε₁ often grazes zero, so the plasmon can be many eV wide, and another zero could have counted. Its energy hasn't been tested against measurement."], "values": {"unscreened_plasma_energy_of_free_electrons_eV": 5.19, "least_unscreened_plasma_energy_over_polarisations_eV": 3.63, "polarisation_of_plasmon_and_onset": "across c", "lowest_plasmon_eV": 17.79, "interband_onset_eV": null, "reflectance_percent": {"450 nm": 53, "550 nm": 52, "633 nm": 59, "650 nm": 61}, "permittivity_at_633_nm": {"ε1": -6.2, "ε2": 16}, "interband_ε2": {"0.5 eV": 91, "0.75 eV": 59, "1 eV": 43, "1.25 eV": 28, "1.5 eV": 22, "2 eV": 15, "3 eV": 16, "5 eV": 10}, "plasmonic_quality_−ε1/ε2_at_633_nm": 0.38, "colour_CIELAB": {"L*": 78, "a*": 4, "b*": 1, "C*": 4}, "sunlight_absorbed_by_an_opaque_piece_percent": 34, "daylight_through_a_10_nm_film_percent": 27, "width_of_hyperbolic_range_eV": 0.0, "absorption_of_a_small_sphere_in_water_um2_per_um3": {"400 to 700 nm": 16, "700 to 1350 nm": 4.2}, "mean_interband_ε2_from_800_to_2500_nm": 44}, "structure": {"cell": {"a": 3.332, "c": 27.463}, "sites": [["Zr", "2a", 0, 0, 0], ["Zr", "4e", 0, 0, 0.1557], ["Zr", "4e", 0, 0, 0.4223], ["Nb", "4e", 0, 0, 0.2767]], "relaxed_in": "r²SCAN", "starting_structure": "a calculated one from the Alexandria database"}, "ground_state": {"method": "r²SCAN", "program": "dft", "energy_above_hull_meV_per_atom": 69, "magnetic_order": "none"}, "notes_on_the_results": {"notes": ["The free electrons' plasma energy is 5.19 eV (5.8 across c and 3.6 along c). The plasmon is given for light polarised across c, where the crystal conducts best. With the transitions between bands, the lowest plasmon lies at 17.79 eV, where that polarisation's ε₁ rises through zero and ε₂, with the free electrons' part, is 0.48.", "For light polarised across c, the ε₂ of the transitions between bands is already over 1 at 0.3 eV, the lowest energy that is looked at, so no onset is given. A clear window, in which it stays under 1 just above the plasmon, is looked for only where the plasmon lies under 5 eV.", "The absorption of a small sphere of it in water has no strong, clear peak between 0.5 and 5 eV, but rises to 45 μm² per μm³ by 5 eV. The sphere's plasmon needs ε₁ near −3.5 and a small ε₂.", "From 2.19 eV to 2.80 eV, ε₁ is negative for one polarisation and positive for another, and that is the widest of several such stretches. But to count as hyperbolic it has to be larger in size than ε₂ in both, and no such range is 0.05 eV wide. Within that stretch it comes nearest at 2.40 eV, where ε is −2.6 + 16i across c and 2.8 + 17i along c."]}, "run_times": {"this_property": ["r²SCAN single point with independent-particle optics (7 atoms, 400 k-points, 100-point k-mesh for the optics, 127 bands, k·p interpolation between the k-points): 62 s on 4 vCPUs (AMD EPYC)."]}}